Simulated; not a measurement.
{"formula": "Eu2SiN3", "space_group": "Cmce", "property": "magnetic ordering temperature, exchange couplings and magnons", "method": {"name": "r²SCAN+U (U = 5.4 eV on Eu) linear response, with a classical Monte Carlo", "program": "The DFT code and UppASD 6.0.2", "known_error": "Our tests had too few crystals with such spins to give its error."}, "notes": ["The spins are turned slightly, with all the electrons free to relax, and the energy is mapped on E = −Σ J e·e over pairs of unit vectors, so a positive J favours parallel spins.", "The response is on a k-mesh of 375 points, with 252 empty bands and a smearing of 0.1 eV.", "The Curie–Weiss temperature is much rougher than an ordering temperature, and can have the wrong sign where couplings compete.", "An element's sites are numbered as they come in the structure.", "The remaining notes are on the crystal's structure and ground state.", "r²SCAN can make the volume of a compound of divalent Eu 5% too small.", "r²SCAN can choose the wrong magnetic order in a metal."], "caution": "The crystal's structure or ground state is in some doubt; see the notes after the results.", "structure": {"cell": {"a": 5.419, "b": 10.607, "c": 11.642}, "sites": [["Eu", "8f", 0, 0.0516, 0.1439], ["Eu", "8f", 0, 0.1408, 0.5757], ["Si", "8f", 0, 0.2429, 0.3353], ["N", "8e", 0.25, 0.2801, 0.25], ["N", "8f", 0, 0.0808, 0.3665], ["N", "8f", 0, 0.1587, 0.9551]], "relaxed_in": "r²SCAN", "starting_structure": "a measured one from the Crystallography Open Database"}, "values": {"curie_temperature_K": null}, "measured": ["The measured magnetic order is ferromagnetic, at 1.8 K, by magnetisation measurements (Zeuner et al., Journal of the American Chemical Society, 2009).", "The measured Curie temperature is 24 K, by magnetisation measurements (Zeuner et al., Journal of the American Chemical Society, 2009).", "A real order can be non-collinear, or repeat over a longer distance than any of the few arrangements that are calculated."], "ground_state": {"method": "r²SCAN", "program": "dft", "energy_above_hull_meV_per_atom": 0, "magnetic_order": "ferromagnetic"}, "notes_on_the_results": {"notes": ["None of the figures below is given as a value, since its Eu has the moment of the trivalent ion, whose real orbital moment cancels its spin, so that the real crystal may lack the model's spins on Eu.", "In this calculation it is a metal. Its spins are Eu1 6.86 and Eu2 6.12 μB, with what they induce around them. The moments on N2 (0.12 μB) and N3 (0.10 μB) count as induced, and not as spins.", "The chief couplings in meV, each with the first atom's number of such neighbours: Eu1–Eu2 +5.08 (1 at 3.36 Å), +3.82 (2 at 3.48 Å), +2.13 (3 at 3.85 Å); Eu2–Eu2 +2.28 (1 at 3.47 Å); Eu1–Eu1 +3.57 (1 at 3.52 Å), +3.26 (2 at 3.67 Å).", "All of one atom's couplings add up to: Eu1 +38.4, Eu2 +24.8 meV. The model fades them out between 7 and 14 Å, and each sum is of the faded ones, though the chief couplings are given whole.", "In the model this order is stable against every small turn, so no spiral, canting or other order lies lower.", "In a classical Monte Carlo (UppASD) it orders at 100 K, against 126 K in mean field. The Curie–Weiss temperature is +125 K.", "Magnons, by UppASD's linear spin-wave theory without anisotropy: their band is 15 meV wide, and the stiffness D of ħω = Dq² is 30 meV Å², the geometric mean of three principal values that run from 25 to 34. That is an exchange stiffness A of 1.9 pJ/m. The higher magnons would be broadened by the electrons' spin flips.", "The remaining notes are on the crystal's structure and ground state.", "Its Eu has a moment of about 6 μB, which marks it as trivalent, or nearly so. The real trivalent ion has no moment in its ground state, since its orbital moment, which is left out here, cancels its spin. r²SCAN also puts its one empty majority-spin 4f level at or just above the Fermi level, which closes any real gap or makes it far too narrow.", "r²SCAN puts europium's filled 4f states too high, which often closes a gap, and then makes its magnetic order unreliable. In that functional the crystal's electrons nearly fill whole bands, so the real one may well be a semiconductor."]}, "run_times": {"this_property": ["r²SCAN+U single point, with its SCF unconverged (24 atoms, 48 k-points, spin-polarised, light settings): 6.2 min on 4 vCPUs (AMD EPYC).", "r²SCAN+U single point (24 atoms, 48 k-points, spin-polarised, light settings): 3.7 min on 16 vCPUs (AMD EPYC).", "r²SCAN+U single point with exchange couplings (24 atoms, 375 k-points, spin-polarised): 1.7 h on 32 vCPUs (AMD EPYC).", "UppASD, classical Heisenberg Monte Carlo temperature scan with the model's ground state and spin waves (8 spins and 1,114 couplings per cell, supercells of some thousands of spins): 34 s on 16 vCPUs (AMD EPYC).", "Together these used 56 vCPU-hours."]}}